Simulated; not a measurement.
{"formula": "CdZnS2", "space_group": "Pna2_1", "property": "relaxed structure and formation energy", "method": {"name": "r²SCAN", "program": "dft", "known_error": "On compounds other than oxides and halides in our tests, it missed measured formation enthalpies by 0.06 eV per atom and volumes by 1.6% on average. Its competing phases and elements may have used one too. Put on one zero, their energies agreed within 0.13 meV per atom in nine of ten, but about one magnetic run in fifty ended in another state."}, "notes": ["A learned potential took the relaxation's first steps, and DFT finished it. No distortion of lower symmetry was looked for, except any that an order of spins or orbitals brings, so the crystal may be unstable against one.", "The hull is built from a list of measured and predicted phases of these elements, in the same method. Most of those were relaxed by a learned potential and then loosely by DFT, which in a few left the potential's cell as it was.", "A label such as S1 counts that element's sites, in the structure's order.", "The formation energy is relative to hcp Cd, hcp Zn and orthorhombic S₈.", "The gap in r²SCAN is typically 20 to 30% too narrow, by our tests."], "structure": {"cell": {"a": 6.866, "b": 7.988, "c": 6.5}, "sites": [["Cd", "4a", 0.0876, 0.1235, 0], ["Zn", "4a", 0.0781, 0.6261, -0.0003], ["S", "4a", 0.0678, 0.6115, 0.6402], ["S", "4a", 0.097, 0.1386, 0.6083]], "relaxed_in": "r²SCAN", "before_relaxation": {"source": "a calculated one from the Alexandria database", "space_group": "Pna2_1", "cell": {"a": 6.932, "b": 8.058, "c": 6.566}, "sites": [["Cd", "4a", 0.0877, 0.1236, 0], ["Zn", "4a", 0.0784, 0.6258, 0.0001], ["S", "4a", 0.0683, 0.6119, 0.6404], ["S", "4a", 0.0964, 0.1383, 0.6091]]}}, "values": {"formation_energy_eV_per_atom": -0.89, "energy_above_hull_meV_per_atom": 6, "cohesive_energy_eV_per_atom": 3.0, "band_gap_eV": 2.07, "gap_is_direct": true, "least_direct_gap_eV": 2.07, "density_g_per_cm3": 4.51, "volume_Å3_per_atom": 22.28, "magnetic_order": "none", "dimensions_of_bonding": 3, "is_polar": true, "nearest_neighbours_Å": {"Zn–S": 2.33, "Cd–S": 2.54}, "neighbours": {"Cd": "4 S (2 at 2.54 and 2 at 2.55 Å) [CdS₄ tetrahedron]", "Zn": "4 S (1 at 2.33 and 3 at 2.34 Å) [ZnS₄ tetrahedron]", "S1": "2 Zn at 2.33 and 2.34 Å and 2 Cd at 2.54 Å", "S2": "2 Zn at 2.34 Å and 2 Cd at 2.55 Å"}, "shortest_distances_of_other_pairs_Å": {"Cd–Zn": 3.91, "Zn–Zn": 3.96, "Cd–Cd": 3.98}, "lowest_mixture_of_other_formulas": [{"formula": "CdS", "space_group": "P6_3mc", "share_of_atoms": 0.5, "formation_energy_eV_per_atom": -0.81, "structure_is_from": "the Materials Project"}, {"formula": "ZnS", "space_group": "F-43m", "share_of_atoms": 0.5, "formation_energy_eV_per_atom": -0.982, "structure_is_from": "the Materials Project"}], "energy_above_that_mixture_meV_per_atom": 6}, "notes_on_the_results": {"notes": ["Through its 4 S, Cd shares corners with 4 Cd (Cd–S–Cd 103°) and 8 Zn. Through its 4 S, Zn shares corners with 8 Cd and 4 Zn (Zn–S–Zn 116°).", "Another structure of this formula, one built by analogy in space group I-42d, lies 2 meV per atom above the crystal, which counts as a tie, and has nearly the same volume.", "No moments survive from a start with parallel spins.", "The band gap is direct, at Γ."]}, "run_times": {"relaxation_and_ground_state": ["The learned potential PET-MAD, first guess at the structure, which DFT may not use (16 atoms): 11 s on 4 vCPUs (AMD EPYC).", "r²SCAN single point, 2 runs (16 atoms): 25 s (36 k-points, spin-polarised) and 32 s (120 k-points) on 4 vCPUs (AMD EPYC).", "r²SCAN relaxation (16 atoms, 36 k-points, 3 steps): 8 s on 16 vCPUs (AMD EPYC).", "r²SCAN single point with band energies (16 atoms, 36 k-points, bands at 66 k-points): 12 s on 16 vCPUs (AMD EPYC).", "r²SCAN single point with band energies (16 atoms, 36 k-points, bands at 4 k-points): 18 s on 4 vCPUs (Intel Xeon).", "Together these used 11 vCPU-minutes."]}}